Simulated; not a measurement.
{"formula": "PuIBr", "space_group": "C2/m", "property": "plasma frequency and Fermi velocity", "method": {"name": "r²SCAN+rVV10", "program": "The DFT code and BoltzTraP2 26.3.1", "known_error": "In our tests on 28 metals, its plasma frequencies missed the measured ones by 13% in the median and were mostly too high, most of all in the magnets Fe and FeSn, at 1.7 and 2.6 times the measured."}, "notes": ["BoltzTraP2 interpolated the bands from 783 irreducible k-points. The sums over the Fermi surface are at 300 K, without spin–orbit coupling. The plasma frequency is Drude's, unscreened. All electrons are taken to have one mean free path λ, which isn't calculated. Correlations that make electrons heavier are left out.", "In reality an actinide's 5f bands are much changed by spin–orbit coupling and by correlation, which are left out, so these figures are only a rough guide wherever those bands reach the Fermi level.", "These are the figures of the magnetic order that is given, and can change much with that order.", "The remaining notes are on the crystal's structure and ground state.", "A partly filled 5f shell has several states in r²SCAN, and a calculation can end in one that is up to 0.1 eV per atom above the lowest, with another gap and another ranking of the magnetic orders. In our tests, r²SCAN's volumes for metals with moments on plutonium ran from 6% too small to 10% too large. In our tests, r²SCAN put plutonium's dihalides, Pu₂Cl₅ and Pu₂Br₅ 50 to 150 meV per atom below mixtures of the metal and the trihalide. That is doubtful, since a study of the phase diagram of Pu and PuCl₃ found no lower chloride (Los Alamos report LADC-5728).", "The ground state's moments on plutonium are the spins alone, without the orbital moments that spin–orbit coupling brings. The real moments on plutonium, and their order, may be quite different, and in many such metals they vanish.", "DFT can miss strong correlation in the 5f bands of plutonium, so the real states at the Fermi level may be quite different.", "Without a U, r²SCAN+rVV10 can turn an insulating oxide or halide with moments into a metal.", "r²SCAN+rVV10 can give a metal moments that are too large, or that the real one lacks, and can choose the wrong order."], "caution": "Some of these results are doubtful; see the notes after them.", "values": {"plasma_frequency_eV": 0.64, "rms_fermi_velocity_1e5_m_per_s": 0.95, "resistivity_times_mean_free_path_1e-16_ohm_m2": 162, "lowest_plasma_frequency_eV": 0.12, "highest_plasma_frequency_eV": 0.8, "resistivity_times_mean_free_path_along_best_axis_1e-16_ohm_m2": 104, "resistivity_times_mean_free_path_along_worst_axis_1e-16_ohm_m2": null, "spin_polarisation_of_current_percent": 100}, "structure": {"cell": {"a": 15.722, "b": 4.12, "c": 7.077, "beta": 114.8}, "sites": [["Pu", "4i", 0.2495, 0, 0.2618], ["I", "4i", 0.1091, 0, 0.7858], ["Br", "4i", 0.3797, 0, 0.7077]], "relaxed_in": "r²SCAN+rVV10", "starting_structure": "a calculated one from the Alexandria database"}, "ground_state": {"method": "r²SCAN+rVV10", "program": "dft", "energy_above_hull_meV_per_atom": 37, "magnetic_order": "ferromagnetic", "kind_of_order_is_decided_in_this_method": false}, "notes_on_the_results": {"notes": ["The plasma frequency is 0.80 eV along c, 0.77 along b and 0.12 normal to the bc plane, with a root mean square of 0.64.", "The resistivity times λ is 104 × 10⁻¹⁶ Ω m² along c, 120 along b and 1600 normal to the bc plane, with a harmonic mean of 162. A product of over 999 isn't given as a value, since it is only rough, and the k-mesh's noise can make it far too low.", "The mean plasma frequency is 0.64 eV for the majority spin and 0.00 eV for the minority spin, which add in squares. In these sums the two spins have 0.61 and 0.00 states per eV and atom. With one relaxation time, the current's spin polarisation is 100%, in favour of the majority spin.", "A plasma frequency under 0.2 eV may be mostly the k-mesh's noise.", "The remaining notes are on the crystal's structure and ground state.", "The magnetic order is undecided, since the lowest states are too close to rank with confidence."]}, "run_times": {"this_property": ["r²SCAN+rVV10 single point with band energies, 5 runs (6 atoms, 480 k-points, spin-polarised): from 43 s (bands at 320 k-points) to 1.8 min (bands at 282 k-points) on 16 vCPUs, summing to 6.5 min.", "BoltzTraP2, band interpolation and Boltzmann transport, 3 runs (6 atoms, 8 bands): from 2 s (112 irreducible k-points) to 5 s (783 irreducible k-points) on 4 vCPUs (AMD EPYC), summing to 10 s.", "Together these used 1.8 vCPU-hours."]}}